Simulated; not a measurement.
{"formula": "SrCu2Zn5", "space_group": "Immm", "property": "optical response and colour of a metal", "method": {"name": "r²SCAN", "program": "dft", "known_error": "In our tests on 21 metals, its reflectance near 633 nm missed the measured one by 4 percentage points in the median, but by 19 to 28 in copper, TiN and AuAl₂, and in an earlier test by 38 in VN."}, "notes": ["The spectrum is that of independent particles, without local fields or spin–orbit coupling. The free electrons' damping isn't calculated, but taken as 0.1 eV. The transitions between bands are smeared by 0.1 eV, and their lifetimes, which would smooth peaks and dips, are left out.", "A reflectance is a flat surface's at normal incidence, and the colour is that of its mirror reflection in daylight. They and ε are means over polarisations. The film is free-standing and has that mean ε, and the sunlight is AM1.5G. The sphere is far smaller than the wavelength, and a value for a range is a mean over photon energy.", "r²SCAN puts the filled d bands of Cu too high, so any transitions from them begin too low, in a true metal by some tenths of an eV.", "The lowest plasmon is taken as the first energy at which ε₁ rises through zero with an ε₂ under 2, or under 5 if that zero is sharp. The strongest peak of energy loss can lie far higher. Over 8 eV ε₁ often grazes zero, so the plasmon can be many eV wide, and another zero could have counted. Its energy hasn't been tested against measurement."], "values": {"unscreened_plasma_energy_of_free_electrons_eV": 6.18, "least_unscreened_plasma_energy_over_polarisations_eV": 5.67, "polarisation_of_plasmon_and_onset": "along a", "lowest_plasmon_eV": 11.43, "interband_onset_eV": null, "reflectance_percent": {"450 nm": 73, "550 nm": 80, "633 nm": 81, "650 nm": 82}, "permittivity_at_633_nm": {"ε1": -21, "ε2": 12}, "interband_ε2": {"0.5 eV": 116, "0.75 eV": 66, "1 eV": 44, "1.25 eV": 35, "1.5 eV": 23, "2 eV": 11, "3 eV": 4.7, "5 eV": 3.5}, "plasmonic_quality_−ε1/ε2_at_633_nm": 1.7, "colour_CIELAB": {"L*": 92, "a*": -1, "b*": 5, "C*": 5}, "sunlight_absorbed_by_an_opaque_piece_percent": 20, "daylight_through_a_10_nm_film_percent": 31, "width_of_hyperbolic_range_eV": 0.0, "absorption_of_a_small_sphere_in_water_um2_per_um3": {"400 to 700 nm": 19, "700 to 1350 nm": 2.2}, "mean_interband_ε2_from_800_to_2500_nm": 52}, "structure": {"cell": {"a": 4.016, "b": 7.134, "c": 9.644}, "sites": [["Sr", "2a", 0, 0, 0], ["Cu", "4j", 0.5, 0, 0.2541], ["Zn", "2d", 0.5, 0, 0.5], ["Zn", "8l", 0, 0.1824, 0.3445]], "relaxed_in": "r²SCAN", "starting_structure": "a calculated one from the Alexandria database"}, "ground_state": {"method": "r²SCAN", "program": "dft", "energy_above_hull_meV_per_atom": 77, "magnetic_order": "none"}, "notes_on_the_results": {"notes": ["The free electrons' plasma energy is 6.18 eV (7.0 along a, 5.8 along b and 5.7 along c). The plasmon is given for light polarised along a, where the crystal conducts best. With the transitions between bands, the lowest plasmon lies at 11.43 eV, where that polarisation's ε₁ rises through zero and ε₂, with the free electrons' part, is 0.77.", "Up to 8 eV, the mean ε₂ of the transitions between bands has a local peak of 6.9 at 4.0 eV. For light polarised along a, the ε₂ of the transitions between bands is already over 1 at 0.3 eV, the lowest energy that is looked at, so no onset is given. A clear window, in which it stays under 1 just above the plasmon, is looked for only where the plasmon lies under 5 eV.", "At 633 nm, depending on the polarisation, it reflects 84% along a, 80% along b and 79% along c, a contrast of 5 points.", "The absorption of a small sphere of it in water has no strong, clear peak between 0.5 and 5 eV, but rises to 146 μm² per μm³ by 5 eV. The sphere's plasmon needs ε₁ near −3.5 and a small ε₂."]}, "run_times": {"this_property": ["r²SCAN single point with independent-particle optics (8 atoms, 432 k-points, 216-point k-mesh for the optics, 104 bands, k·p interpolation between the k-points): 59 s on 4 vCPUs (AMD EPYC)."]}}